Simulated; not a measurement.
{"formula": "Zn2SiSe4", "space_group": "I-42m", "property": "large polarons", "method": {"name": "r²SCAN, by Fröhlich's model and Feynman's solution of it, from the band masses, the Born charges and the vibrations at Γ", "program": "dft", "known_error": "In our tests on six simple semiconductors and halides, the electrons' coupling lay within 20% of the value that follows from measurements in five (listed by Devreese, arXiv:cond-mat/0004497) and was half of it in CuCl (whose measured phonon we took from memory), and holes, edges of d or f bands and compounds of Pb, Bi or Po weren't tested."}, "notes": ["Spin–orbit coupling is left out. Where an edge is made of the levels of Se, other than s levels, it can change that carrier's mass severalfold, and the other values change with the mass.", "Masses are in electron masses, at the polar phonons' energy from each band edge, and α is the Fröhlich coupling. The model leaves out short-range forces, which can trap a carrier whatever its α.", "Here k is in the reciprocal vectors of the cell that is given.", "The remaining notes are on the crystal's structure and ground state.", "The gap in r²SCAN is typically 20 to 30% too narrow, by our tests."], "values": {"electron_frohlich_coupling": 0.546, "electron_polaron_binding_meV": 16, "electron_polaron_mass_m_e": 0.24, "hole_frohlich_coupling": 0.966, "hole_polaron_binding_meV": 28, "hole_polaron_mass_m_e": 0.78, "mean_longitudinal_polar_phonon_meV": 29}, "structure": {"cell": {"a": 5.719, "c": 10.269}, "sites": [["Zn", "4d", 0, 0.5, 0.25], ["Si", "2a", 0, 0, 0], ["Se", "8i", 0.2429, 0.2429, 0.1135]], "relaxed_in": "r²SCAN", "starting_structure": "a calculated one, made by putting other elements into a structure from the Materials Project or the Crystallography Open Database and relaxing it with the learned potential PET-OMat"}, "ground_state": {"method": "r²SCAN", "program": "dft", "energy_above_hull_meV_per_atom": 12, "magnetic_order": "none"}, "notes_on_the_results": {"notes": ["ε∞ is 6.12 and ε₀ is 8.98, and 1/ε∞ − 1/ε₀, as a mean over directions, is 0.0519. The longitudinal polar modes that screen most lie between 14 and 54 meV. One mean stands for them only roughly.", "Electrons, at Γ: the conductivity mass is 0.22, and α uses ⟨√m⟩² = 0.23. Summed over the polar modes, α is 0.55, and with a mean phonon of 29 meV the length √(ħ/2mω) is 23.9 Å. The polaron is bound by 16.2 meV, and its mass is 0.24.", "Holes, at the zone-boundary point k = (0.5, 0.5, 0): the conductivity mass is 0.66, and α uses ⟨√m⟩² = 0.69. Summed over the polar modes, α is 0.97, and with a mean phonon of 29 meV the length √(ħ/2mω) is 13.8 Å. The polaron is bound by 28.4 meV, and its mass is 0.78. Another valley at a point near k = (0.54, 0, 0), 0.08 eV further from the gap, is left out."]}, "run_times": {"this_property": ["r²SCAN DFPT Γ-point phonons, permittivity and Born charges with their ground state (7 atoms, 5×5×5 k-mesh, further k-points of its own for the field's response): 15 s on 16 vCPUs (AMD EPYC).", "r²SCAN single point with band energies, 5 runs (7 atoms, 75 k-points): from 5 s (bands at 22 k-points) to 19 s (bands at 49 k-points) on 4 vCPUs, summing to 57 s.", "Together these used 7.8 vCPU-minutes."]}}